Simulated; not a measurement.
{"formula": "C8H11N3O4", "space_group": "P2_1", "property": "effective masses", "method": {"name": "r²SCAN+rVV10 without spin–orbit coupling or phonons, as the bare bands' conductivity masses, averaged over each edge's carriers at 300 K", "program": "The DFT code and BoltzTraP2 26.3.1"}, "notes": ["A carrier's mass is the harmonic mean over directions.", "The distance to the next band is the least at one k-point, among the states within 0.1 eV of the edge.", "A density-of-states mass gives the effective density of states at 300 K, and can lie under the conductivity mass where a band isn't parabolic.", "Values are capped at 50 mₑ. A heavier mass is only rough, and the interpolation's noise can make it far too light.", "Coordinates of k are in the reciprocal axes of the conventional cell.", "The remaining notes are on the crystal's structure and ground state.", "In a crystal of molecules, the gap in r²SCAN+rVV10 was typically 35 to 45% narrower than by G₀W₀ in our tests."], "structure": {"cell": {"a": 8.323, "b": 5.181, "c": 10.427, "beta": 102.2}, "sites": [["C", "2a", 0.1182, 0, 0.1978], ["C", "2a", 0.1443, 0.0314, 0.6394], ["C", "2a", 0.216, 0.8011, 0.1423], ["C", "2a", 0.2205, 0.1957, 0.8539], ["C", "2a", 0.2391, 0.2139, 0.5954], ["C", "2a", 0.3057, 0.5961, 0.2347], ["C", "2a", 0.322, 0.3798, 0.8176], ["C", "2a", 0.3321, 0.392, 0.6824], ["H", "2a", 0.0643, 0.8874, 0.7996], ["H", "2a", 0.0717, 0.8891, 0.5765], ["H", "2a", 0.1334, 0.7062, 0.06], ["H", "2a", 0.1823, 0.8097, 0.3538], ["H", "2a", 0.2014, 0.1833, 0.9533], ["H", "2a", 0.2437, 0.2214, 0.4926], ["H", "2a", 0.308, 0.9026, 0.0999], ["H", "2a", 0.3965, 0.5317, 1.0019], ["H", "2a", 0.4183, 0.5796, 0.5412], ["H", "2a", 0.4511, 0.7113, 0.8796], ["H", "2a", 0.493, 0.7049, 0.698], ["O", "2a", 0.048, 0.1763, 0.1288], ["O", "2a", 0.1109, 0.9765, 0.321], ["O", "2a", 0.2852, 0.5908, 0.3521], ["O", "2a", 0.3949, 0.4443, 0.188], ["N", "2a", 0.1372, 0.0245, 0.7666], ["N", "2a", 0.4168, 0.5377, 0.909], ["N", "2a", 0.429, 0.5646, 0.6396]], "relaxed_in": "r²SCAN+rVV10", "starting_structure": "a measured one from the Crystallography Open Database"}, "values": {"electron_mass_mₑ": 5.1, "electron_masses_by_direction_mₑ": {"along b": 1.9, "at 11° from the normal to the bc plane": 36, "at 11° from c": "over 50"}, "electron_density_of_states_mass_mₑ": 9.7, "effective_density_of_conduction_states_at_300_K_per_cm3": 7.6e+20, "conduction_bottom_at": "near k = (0, 0.47, 0)", "distance_to_the_next_conduction_band_eV": 0.0, "hole_mass_mₑ": 22, "hole_masses_by_direction_mₑ": {"along b": 14, "at 11° from [101]": 26, "at 2° from [10−1]": 45}, "hole_density_of_states_mass_mₑ": 9.9, "effective_density_of_valence_states_at_300_K_per_cm3": 7.8e+20, "valence_top_at": "Γ", "distance_to_the_next_valence_band_eV": 0.05}, "ground_state": {"method": "r²SCAN+rVV10", "program": "dft", "energy_above_hull_meV_per_atom": 138, "magnetic_order": "none"}, "notes_on_the_results": {"notes": ["Electrons, whose edge lies at a point near k = (0, 0.47, 0): 1.86 mₑ along b, 36.3 at 11° from the normal to the bc plane and 62 at 11° from c, with a harmonic mean of 5.15. Their density-of-states mass, with all bands and valleys, is 9.70 mₑ. At the edge's own wavevector, the next band lies 0.02 eV higher. Among the states within 0.1 eV of the edge, that vertical distance falls to zero.", "The remaining notes are on the crystal's structure and ground state.", "Its volume ends 6% smaller than in the measured structure from which it began. The calculation leaves out thermal and zero-point expansion."], "on_the_method": {"known_error": "We have no test on crystals of molecules or on bands as narrow as its electrons' and holes', whose masses depend strongly on the functional, and whose real carriers often hop as small polarons."}}, "run_times": {"this_property": ["r²SCAN+rVV10 single point with band energies, 6 runs (52 atoms, 24 k-points): from 7 s (bands at 1 k-point) to 97 s (bands at 320 k-points) on 16 vCPUs, summing to 4.2 min.", "BoltzTraP2, band interpolation and Boltzmann transport (52 atoms, 4 bands, 391 irreducible k-points): 3 s on 4 vCPUs (AMD EPYC).", "Together these used 68 vCPU-minutes."]}}